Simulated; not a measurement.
{"formula": "LiPaNi4", "space_group": "F-43m", "property": "relaxed structure and formation energy", "method": {"name": "r²SCAN", "program": "dft", "known_error": "On compounds of Pa to Cm in our tests, with or without rVV10, it missed over 50 measured formation enthalpies by 0.07 to 0.08 eV per atom and 147 volumes by 2.2% on average. Its competing phases and elements may have used any of our builds. Put on one zero, their energies agreed within 0.13 meV per atom in nine of ten, but about one magnetic run in fifty ended in another state."}, "notes": ["A learned potential took the relaxation's first steps, and DFT finished it. No distortion of lower symmetry was looked for, except any that an order of spins or orbitals brings, so the crystal may be unstable against one.", "The values with spin–orbit coupling rest on a further run, with no atom moved. All the others leave it out. With Pa to Cm we haven't tested the coupling's effect on the formation energy against measurement, and it can differ much between functionals and between programs.", "The hull is built from a list of measured and predicted phases of these elements, in the same method. Most of those were relaxed by a learned potential and then loosely by DFT, which in a few left the potential's cell as it was.", "In our tests the cohesive energies of 22 transition metals missed by 0.4 eV per atom on average, and a compound carries its elements' errors in proportion.", "In our tests the cohesive energies of Th to Cm missed by up to 1 eV per atom.", "Our list of phases has no other structure of this formula, so none was compared.", "Few compounds of Pa have been made, so a missing competing phase is likelier than usual.", "Protactinium has no stable isotope, so this crystal is radioactive."], "caution": "Some of these results are doubtful; see the notes after them.", "structure": {"cell": {"a": 6.83}, "sites": [["Li", "4a", 0, 0, 0], ["Pa", "4c", 0.25, 0.25, 0.25], ["Ni", "16e", 0.6261, 0.6261, 0.6261]], "relaxed_in": "r²SCAN", "before_relaxation": {"source": "a calculated one from the Open Quantum Materials Database", "space_group": "F-43m", "cell": {"a": 6.873}, "sites": [["Li", "4a", 0, 0, 0], ["Pa", "4c", 0.25, 0.25, 0.25], ["Ni", "16e", 0.626, 0.626, 0.626]]}}, "values": {"formation_energy_eV_per_atom": -0.339, "energy_above_hull_meV_per_atom": 0, "cohesive_energy_eV_per_atom": 4.77, "band_gap_eV": 0.0, "states_at_fermi_level_per_eV_per_atom": 0.27, "unenhanced_sommerfeld_coefficient_mJ_per_K2_per_mol_of_atoms": 0.64, "density_g_per_cm3": 9.86, "volume_Å3_per_atom": 13.27, "magnetic_order": "none", "formation_energy_with_spin_orbit_eV_per_atom": -0.364, "band_gap_with_spin_orbit_eV": 0.0, "states_at_fermi_level_with_spin_orbit_per_eV_per_atom": 0.28, "dimensions_of_bonding": 3, "is_polar": false, "nearest_neighbours_Å": {"Ni–Ni": 2.39, "Li–Ni": 2.83, "Pa–Ni": 2.83}, "neighbours": {"Li": "12 Ni at 2.83 Å and 4 Pa at 2.96 Å", "Pa": "12 Ni at 2.83 Å and 4 Li at 2.96 Å", "Ni": "6 Ni (3 at 2.39 and 3 at 2.44 Å), 3 Li at 2.83 Å and 3 Pa at 2.83 Å [icosahedron]"}, "lowest_mixture_of_other_formulas": [{"formula": "PaNi4", "space_group": "C2/m", "share_of_atoms": 0.833, "formation_energy_eV_per_atom": -0.403, "structure_is_by_analogy": true}, {"formula": "Li", "share_of_atoms": 0.167}], "energy_above_that_mixture_meV_per_atom": -3}, "notes_on_the_results": {"notes": ["The states at the Fermi level are averaged over about 0.1 eV. Its bands overlap so little that this average may be what gives it most of them, so they and the Sommerfeld coefficient are only rough.", "The formation energy is relative to bcc Li, tetragonal Pa and ferromagnetic fcc Ni.", "No lower state came from starting with parallel spins. The first, coarse run had moments, which died in the relaxation.", "It has no gap, as the valence and conduction bands overlap, by at least 0.12 eV. DFT can miss strong correlation in the 5f bands of protactinium, so the real states at the Fermi level may be quite different.", "With spin–orbit coupling it has no gap, as the valence and conduction bands overlap by at least 0.11 eV. Without it there is none, as they overlap by at least 0.12 eV. The two overlaps come from different k-points, so a change in them needn't all be the coupling's."]}, "run_times": {"relaxation_and_ground_state": ["The learned potential PET-OMat, first guess at the structure, which DFT may not use (6 atoms): 9 s on 4 vCPUs (Intel Xeon).", "r²SCAN single point, 5 runs (6 atoms): from 6 s (432 k-points, light settings) to 10 s (10×10×10 k-mesh) on 4 vCPUs (Intel Xeon), summing to 42 s.", "r²SCAN relaxation, 2 runs (6 atoms, 8×8×8 k-mesh, spin-polarised, 4 steps): 22 to 24 s each on 4 vCPUs (Intel Xeon).", "r²SCAN single point with band energies, 4 runs (6 atoms, 8×8×8 k-mesh): from 8 s (bands at 26 k-points) to 29 s (bands at 300 k-points) on 4 vCPUs (Intel Xeon), summing to 60 s.", "r²SCAN single point with density of states (6 atoms, 6×6×6 k-mesh, 12×12×12 k-mesh for the density of states): 12 s on 4 vCPUs (Intel Xeon).", "r²SCAN+SOC single point with density of states (6 atoms, 6×6×6 k-mesh, 12×12×12 k-mesh for the density of states): 18 s on 16 vCPUs (Intel Xeon).", "r²SCAN+SOC single point with band energies (6 atoms, 6×6×6 k-mesh, bands at 9 k-points): 13 s on 4 vCPUs (Intel Xeon).", "Together these used 17 vCPU-minutes."]}}